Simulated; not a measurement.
{"formula": "BaAu2SnGe", "space_group": "P4/nmm", "property": "Bader charges", "method": {"name": "r²SCAN, with Bader's analysis of the density", "program": "our DFT code", "known_error": "In our tests on over 100 crystals, our DFT code's and VASP's mean charges of an element differed by 0.01 e in the median, and by about 0.3 e at most, in perchlorates, where our DFT code's match a calculation with all the electrons."}, "notes": ["Sites are numbered by element in the order of the structure's list, and are given only where an element's atoms differ by 0.05 e or more.", "A Bader charge is not an oxidation state: in a salt it's usually smaller, and in an alloy it also counts how the atoms share the space.", "Our own script averages the atoms' charges, and gives any maximum of the density on a bond between two like atoms of a non-metal or metalloid to those atoms.", "Electrons between the atoms, as in an electride, count as an atom's unless the density has a maximum there.", "The values leave out spin–orbit coupling."], "structure": {"origin_choice": 2, "cell": {"a": 4.764, "c": 10.833}, "sites": [["Ba", "2c", 0.25, 0.25, 0.2575], ["Au", "2a", 0.75, 0.25, 0], ["Au", "2c", 0.25, 0.25, 0.6088], ["Sn", "2c", 0.25, 0.25, 0.8673], ["Ge", "2b", 0.75, 0.25, 0.5]], "relaxed_in": "r²SCAN", "starting_structure": "a calculated one from the Open Quantum Materials Database"}, "values": {"mean_charges_e": {"Ba": 1.31, "Au": -0.87, "Sn": 0.31, "Ge": 0.12}, "charges_of_unlike_sites_e": {"Au1": -0.83, "Au2": -0.92}, "mean_basin_volumes_Å3": {"Ba": 26.2, "Au": 26.5, "Sn": 23.8, "Ge": 19.9}}, "ground_state": {"method": "r²SCAN", "program": "our DFT code", "energy_above_hull_meV_per_atom": 7, "magnetic_order": "none"}, "run_times": {"this_property": ["Our DFT code, r²SCAN single point with Bader charges (10 atoms, 384 k-points): 16 s on 4 vCPUs (AMD EPYC)."]}}